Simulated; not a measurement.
{"formula": "Cs2AgBr7", "space_group": "I4/mmm", "property": "band gap", "method": {"name": "HSE06, without phonons or spin–orbit coupling, but for the values that name the coupling", "program": "dft", "known_error": "In our tests on 80 compounds of Cu or Ag, HSE06 missed the measured gap by 0.35 eV on average, and was usually too narrow."}, "notes": ["HSE06's band edges were sought on its k-mesh, at points where the ground state's bands lie at or near their edges, and where its own levels pointed to a narrower gap. So a place that symmetry doesn't fix is usually taken from those bands, and is only rough.", "The change that spin–orbit coupling makes to the gap is from HSE06 made self-consistent with it.", "Coordinates of k are in the reciprocal axes of the conventional cell."], "values": {"band_gap_eV": 0.47, "gap_type": "indirect, but nearly direct", "valence_top_at": "near k = (0, 0, 0.48)", "conduction_bottom_at": "Γ", "least_direct_gap_eV": 0.5, "least_direct_gap_at": "near k = (0, 0, 0.46)", "band_gap_with_spin_orbit_eV": 0.35, "least_direct_gap_with_spin_orbit_eV": 0.38}, "structure": {"cell": {"a": 7.649, "c": 11.749}, "sites": [["Cs", "4d", 0, 0.5, 0.25], ["Ag", "2a", 0, 0, 0], ["Br", "2b", 0, 0, 0.5], ["Br", "4e", 0, 0, 0.2143], ["Br", "8h", 0.2556, 0.2556, 0]], "relaxed_in": "r²SCAN+rVV10", "starting_structure": "a calculated one from the Alexandria database"}, "ground_state": {"method": "r²SCAN+rVV10", "program": "dft", "energy_above_hull_meV_per_atom": 60, "band_gap_eV": 0.23, "magnetic_order": "none"}, "notes_on_the_results": {"notes": ["At their nearest, the two edges' k-points lie 0.25 Å⁻¹ apart."]}, "run_times": {"this_property": ["HSE06 single point with band energies, 8 runs (10 atoms): from 12 s (3×3×3 k-mesh, bands at 6 k-points) to 27 s (75 k-points, bands at 5 k-points) on 16 vCPUs (Intel Xeon), summing to 2.9 min.", "HSE06 single point, 2 runs (10 atoms): 11 s (3×3×3 k-mesh) and 16 s (75 k-points) on 16 vCPUs (Intel Xeon).", "r²SCAN+SOC single point with band energies (10 atoms, 75 k-points, with a search for the band edges over many further k-points): 14 s on 16 vCPUs (Intel Xeon).", "HSE06+SOC single point with band energies, 4 runs (10 atoms, 3×3×3 k-mesh): from 74 s (bands at 6 k-points) to 4.0 min (bands at 5 k-points) on 16 vCPUs, summing to 9.8 min.", "r²SCAN single point, 2 runs (10 atoms): 7 s (3×3×3 k-mesh) and 13 s (5×5×5 k-mesh) on 4 vCPUs (Intel Xeon).", "r²SCAN single point with band energies (10 atoms, 75 k-points, bands at 60 k-points): 7 s on 16 vCPUs (Intel Xeon).", "r²SCAN single point with band energies, 2 runs (10 atoms, 75 k-points): 14 s (bands at 13 k-points) and 16 s (bands at 29 k-points) on 4 vCPUs (Intel Xeon).", "Together these used 3.7 vCPU-hours."]}}